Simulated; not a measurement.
{"formula": "Y2Fe5Ni3B2", "space_group": "P6mm", "property": "electric field gradients and quadrupole couplings", "method": {"name": "r²SCAN", "program": "our DFT code", "known_error": "In our tests on 74 crystals, none a known magnet or with a U, 83 quadrupole couplings lay typically 10% from the measured ones, but small ones can be far off, and in four salts with nearly degenerate d orbitals Fe's Mössbauer splittings were mostly 1.6 to 3 times too large."}, "notes": ["The gradients are for atoms at rest. Vzz is the tensor's principal value of largest size. A coupling is the size of eQVzz/h, for the isotope's tabulated quadrupole moment Q (Stone, IAEA, INDC(NDS)-0833, 2021). A site's number counts its element's sites in the structure's order.", "The gradient at Ni is less sure than the known error says. In our repeats of gradients over 0.3 × 10²¹ V/m² that passed our other checks, our DFT code's and VASP's sizes differed by over a quarter at 17 of 48 sites of Ni and 12 of 44 of Ir, against 4% of all others.", "The gradients are those of the magnetic state, whose order, uneven filling of the orbitals or slight distortion can give a site a gradient or an asymmetry that the structure's symmetry forbids. Where it makes a site's atoms differ, the largest is given. An NQR line leaves out the hyperfine field of that order, which would split it.", "The remaining notes are on the crystal's structure and ground state.", "r²SCAN puts the magnetic metals Cr, Fe and Co too low in energy beside many of their compounds, so one that has been made can seem unstable, most of all where that element is among its competing phases.", "r²SCAN can give a metal moments that are too large, or that the real one lacks, and can choose the wrong order."], "structure": {"cell": {"a": 5.084, "c": 6.912}, "sites": [["Y", "1a", 0, 0, 0], ["Y", "1a", 0, 0, 0.4998], ["Fe", "2b", "1/3", "2/3", 0.0183], ["Fe", "3c", 0.5, 0, 0.7275], ["Ni", "3c", 0.5, 0, 0.3056], ["B", "2b", "1/3", "2/3", 0.5125]], "relaxed_in": "r²SCAN", "starting_structure": "a calculated one, made by putting other elements into a structure from the Materials Project or the Crystallography Open Database and relaxing it with the learned potential PET-OMat"}, "values": {"sites": {"Y1": {"Vzz_1e21_V_per_m2": 5.32, "asymmetry": 0.0}, "Y2": {"Vzz_1e21_V_per_m2": 7.68, "asymmetry": 0.0}, "Fe1": {"Vzz_1e21_V_per_m2": -7.11, "asymmetry": 0.0}, "Fe2": {"Vzz_1e21_V_per_m2": -6.19, "asymmetry": 0.78}, "Ni": {"Vzz_1e21_V_per_m2": 2.81, "asymmetry": 0.01, "isotope": "61Ni", "quadrupole_coupling_size_MHz": 11.0, "highest_NQR_line_MHz": 5.51}, "B": {"Vzz_1e21_V_per_m2": -0.27, "asymmetry": 0.0, "Vzz_axis": "along c", "isotope": "11B", "quadrupole_coupling_size_MHz": 0.265, "highest_NQR_line_MHz": 0.133}}}, "ground_state": {"method": "r²SCAN", "program": "our DFT code", "energy_above_hull_meV_per_atom": 21, "magnetic_order": "antiferromagnetic"}, "notes_on_the_results": {"notes": ["By Löwdin's projections, B's p orbital along the axis of Vzz holds 1.01 electrons, and the two across it 0.96 each on average. These counts move charge from anions to cations, so they compare only between sites with like neighbours, and to about 0.03 electron. In our tests an imbalance of under 0.2 electron followed the gradient poorly.", "At Y1, Y2, Fe1, Fe2 and Ni, a coarser mesh of k-points may change the gradient by up to a quarter, or by 0.04 × 10²¹ V/m² where it is small."]}, "run_times": {"this_property": ["Our DFT code, r²SCAN single point with electric field gradients, 2 runs (24 atoms, spin-polarised): 63 s (845 k-points) and 63 s (400 k-points) on 16 vCPUs (AMD EPYC).", "Our DFT code, r²SCAN single point (24 atoms, 400 k-points, spin-polarised): 82 s on 16 vCPUs (AMD EPYC).", "Together these used 55 vCPU-minutes."]}}